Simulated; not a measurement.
{"formula": "Ba2Mg15Zn2", "space_group": "R-3m", "property": "Bader charges", "method": {"name": "r²SCAN, with Bader's analysis of the density", "program": "our DFT code", "known_error": "In our tests on over 100 crystals, our DFT code's and VASP's mean charges of an element differed by 0.01 e in the median, and by about 0.3 e at most, in perchlorates, where our DFT code's match a calculation with all the electrons."}, "notes": ["A Bader charge is not an oxidation state: in a salt it's usually smaller, and in an alloy it also counts how the atoms share the space.", "Our own script averages the atoms' charges, and gives any maximum of the density on a bond between two like atoms of a non-metal or metalloid to those atoms.", "Electrons between the atoms, as in an electride, count as an atom's unless the density has a maximum there."], "caution": "Some of these results are doubtful; see the notes after them.", "values": {"mean_charges_e": {"Ba": 1.06, "Mg": null, "Zn": -1.2}, "mean_basin_volumes_Å3": {"Ba": 31.9, "Mg": 19.4, "Zn": 32.9}, "electrons_outside_the_atoms_per_formula_unit": null}, "structure": {"cell": {"a": 10.467, "c": 15.342}, "sites": [["Ba", "6c", 0, 0, 0.3338], ["Mg", "9d", 0.5, 0, 0.5], ["Mg", "18f", 0.2874, 0, 0], ["Mg", "18h", 0.1647, 0.8353, 0.1791], ["Zn", "6c", 0, 0, 0.0888]], "relaxed_in": "r²SCAN", "starting_structure": "a calculated one from the Alexandria database"}, "ground_state": {"method": "r²SCAN", "program": "our DFT code", "energy_above_hull_meV_per_atom": 60, "magnetic_order": "none"}, "notes_on_the_results": {"notes": ["The density has maxima away from the nuclei, whose 6.35 electrons per formula unit belong to no atom.", "Some are so faint that a small change of the density could remove them. Mg has +0.44 e with them and about +0.02 without, so its charge is not settled.", "The basins leave out 13% of the cell, where the density is under 0.001 electrons per bohr³ or belongs to no atom."]}, "run_times": {"this_property": ["Our DFT code, r²SCAN single point with Bader charges (19 atoms, 200 k-points): 49 s on 16 vCPUs (AMD EPYC)."]}}